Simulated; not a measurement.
{"guest": "W", "face": "Al₃Ta(110)", "about": "W in place of Al, from the face inwards. That bears on whether it gathers at the face of a growing film of Al3Ta, or is buried in it. The face was cut from the crystal with a = 3.85, c = 8.55 Å, with Al outermost.", "method": "Plane-wave PAW DFT in VASP 6.6.1, with its usual datasets at 450 eV. rev-vdW-DF2 made the structures, from the proposals of the learned potential PET-MAD. RPBE, BEEF-vdW and r²SCAN+rVV10 are single points on those, with all lengths scaled to each one's own lattice. The face is an ideal one, in a small cell with no other defect, and energies are electronic unless they say otherwise. The slab is Al42Ta12, 10.8 Å thick with its lowest 18 atoms held, in a cell of 0.70 nm² by 24.4 Å. Its k-mesh is 3×3 for structures and 4×4 shifted for energies, which are extrapolated from a Gaussian smearing of 0.2 eV, and have a dipole correction. The slab's runs have no spin, and each state was tested for a magnet from one start in rev-vdW-DF2. Against rev-vdW-DF2's, lengths are +0.9% in RPBE, +0.2% in BEEF-vdW, -0.5% in r²SCAN+rVV10. The guest is counted from solid W, and the atom that it replaces from solid Al, which needn't be in equilibrium with this compound.", "search": "One Al atom was replaced in each of 4 of its planes, which belong to 2 unlike sublattices. Energies are compared within each. At each site, PET-MAD relaxed 32 starts up to 1.5 Å off the site, and DFT the lowest one or two that stayed within 2.4 Å of it and left the other atoms on theirs. Any structure in which whole planes of the film had slid was set aside, even if lower, since these values are for the unfaulted film. The guest may be lower between the atoms, on top of the face, or where a neighbour has filled the site, none of which is sought here, and nor is any barrier.", "known_errors": ["Our check against measurements, mostly quoted ones, had only lone atoms in pure metals, with no halogen and only two on a lattice site. It added the interstitials' zero-point energies. For the deepest H's energy against the enthalpy of solution in the bulk, in 14 cases (H), rev-vdW-DF2 was off by a mean 0.11 eV (24% of their mean size), and by 21% in the changes between them, which met our mark. The first figure is 42% in RPBE, 52% in BEEF-vdW and 23% in r²SCAN+rVV10. For the face's state against the deepest, beside the enthalpy of segregation, in 15 cases (C, S, Si and H), rev-vdW-DF2 was off by a mean 0.29 eV (23% of their mean size), and by 56% in the changes between them, which missed our mark. The first figure is 25% in RPBE, 25% in BEEF-vdW and 30% in r²SCAN+rVV10. Those on a lattice site were off by 0.70 eV (50%) and 0.75 eV (79%), against measurements that we had marked beforehand as weak.", "In random samples, the differences between a case's states and tops moved by a mean 0.01 eV (1% of their mean size) and at most 0.10 eV, in 174 cases, with two more k-points each way in rev-vdW-DF2. Lone atoms' formation energies then moved by a mean 0.01 eV (1% of their mean size) and at most 0.14 eV, in 171 cases. The Bader charges' grid wasn't tested.", "Our DFT code, a second code with its own datasets, differed on the energies between states and tops by a mean 0.02 eV (1% of their mean size) and at most 0.14 eV, in 122 cases, and in r²SCAN+rVV10 by a mean 0.02 eV (1% of their mean size) and at most 0.15 eV, in 122 cases. It didn't repeat the formation energies.", "On lattice sites, a larger slab moved those differences in rev-vdW-DF2 by a mean 0.11 eV (13% of their mean size) and at most 0.53 eV, in 18 cases, and the formation energies by a mean 0.09 eV (5% of their mean size) and at most 0.59 eV, in 20 cases.", "Between the atoms, a larger slab moved those differences in rev-vdW-DF2 by a mean 0.08 eV (4% of their mean size) and at most 0.37 eV, in 9 cases, and the formation energies by a mean 0.05 eV (4% of their mean size) and at most 0.20 eV, in 9 cases.", "With three times the starts, on the same potential, 1 of 119 states and 1 of 15 tops were new or over 0.05 eV lower."], "sites": [{"site_under_the_outermost_atoms_Å": 0.0, "sublattice": "A", "the_guest_lies": "in the site", "formation_energy_eV": {"rev-vdW-DF2": 2.7, "RPBE": 2.53, "BEEF-vdW": 2.61, "r²SCAN+rVV10": 2.89, "range": "0.36 eV, 13% of their mean size", "signs": "agree"}, "energy_over_that_at_5.3_Å_eV": {"rev-vdW-DF2": 0.86, "RPBE": 0.78, "BEEF-vdW": 0.79, "r²SCAN+rVV10": 0.85, "range": "0.08 eV, 10% of their mean size", "signs": "agree"}, "in_rev-vdW-DF2": {"move_off_the_site_Å": 0.01, "height_over_the_clean_face's_outermost_atoms_Å": 0.01, "nearest_neighbours_Å": {"Al": [2.64, 2.69, 2.69, 2.73, 2.73], "Ta": [2.73, 2.73]}, "bader_charge_e": -1.68, "largest_move_of_a_film_atom_Å": 0.14, "it_and_its_neighbours_Å": "W 0.00 0.00 0.01; Al 0.00 0.00 -2.63; Al 0.06 2.68 0.12; Al -0.06 -2.68 0.12; Ta 2.05 -1.30 -1.23; Ta -2.05 1.30 -1.23; Al 2.10 1.39 -1.05; Al -2.10 -1.39 -1.05"}}, {"site_under_the_outermost_atoms_Å": 1.1, "sublattice": "B", "the_guest_lies": "in the site", "formation_energy_eV": {"rev-vdW-DF2": 1.37, "RPBE": 1.29, "BEEF-vdW": 1.35, "r²SCAN+rVV10": 1.47, "range": "0.18 eV, 13% of their mean size", "signs": "agree"}, "energy_over_that_at_4.0_Å_eV": {"rev-vdW-DF2": -0.23, "RPBE": -0.25, "BEEF-vdW": -0.26, "r²SCAN+rVV10": -0.31, "range": "0.08 eV, 30% of their mean size", "signs": "agree"}, "in_rev-vdW-DF2": {"move_off_the_site_Å": 0.18, "height_over_the_clean_face's_outermost_atoms_Å": -1.23, "nearest_neighbours_Å": {"Al": [2.73, 2.73, 2.74, 2.74, 2.88, 2.88, 2.88, 2.88], "Ta": [2.77, 2.78, 2.78]}, "bader_charge_e": -1.59, "largest_move_of_a_film_atom_Å": 0.11, "it_and_its_neighbours_Å": "W 0.00 0.00 -1.23; Al 2.04 -1.32 0.02; Al 2.04 1.32 0.02; Al -2.04 1.32 0.02; Al -2.04 -1.32 0.02; Ta 0.00 0.00 -4.00; Ta 0.00 -2.78 -1.24; Ta 0.00 2.78 -1.24; Al 2.12 -1.37 -2.63; Al -2.12 -1.37 -2.63; Al 2.12 1.37 -2.63; Al -2.12 1.37 -2.63"}}, {"site_under_the_outermost_atoms_Å": 4.0, "sublattice": "B", "the_guest_lies": "in the site", "formation_energy_eV": {"rev-vdW-DF2": 1.6, "RPBE": 1.54, "BEEF-vdW": 1.61, "r²SCAN+rVV10": 1.79, "range": "0.25 eV, 15% of their mean size", "signs": "agree"}, "in_rev-vdW-DF2": {"move_off_the_site_Å": 0.07, "height_over_the_clean_face's_outermost_atoms_Å": -3.9, "nearest_neighbours_Å": {"Ta": [2.71, 2.75, 2.75, 2.77], "Al": [2.82, 2.82, 2.82, 2.82, 2.88, 2.88, 2.88, 2.88]}, "bader_charge_e": -1.33, "largest_move_of_a_film_atom_Å": 0.07, "it_and_its_neighbours_Å": "W 0.00 0.00 -3.90; Ta 0.00 0.00 -1.19; Ta 0.00 2.75 -3.98; Ta 0.00 -2.75 -3.98; Ta 0.00 0.00 -6.67; Al 2.11 -1.36 -2.62; Al 2.11 1.36 -2.62; Al -2.11 -1.36 -2.62; Al -2.11 1.36 -2.62; Al -2.11 1.36 -5.32; Al 2.11 1.36 -5.32; Al 2.11 -1.36 -5.32; Al -2.11 -1.36 -5.32"}}, {"site_under_the_outermost_atoms_Å": 5.3, "sublattice": "A", "the_guest_lies": "in the site", "formation_energy_eV": {"rev-vdW-DF2": 1.84, "RPBE": 1.74, "BEEF-vdW": 1.83, "r²SCAN+rVV10": 2.04, "range": "0.30 eV, 16% of their mean size", "signs": "agree"}, "in_rev-vdW-DF2": {"move_off_the_site_Å": 0.03, "height_over_the_clean_face's_outermost_atoms_Å": -5.31, "nearest_neighbours_Å": {"Al": [2.73, 2.74, 2.74, 2.76, 2.84, 2.84, 2.84, 2.84], "Ta": [2.81, 2.81, 2.82, 2.82]}, "bader_charge_e": -1.78, "largest_move_of_a_film_atom_Å": 0.08, "it_and_its_neighbours_Å": "W 0.00 0.00 -5.31; Al 0.00 0.00 -2.58; Al 0.00 -2.74 -5.32; Al 0.00 2.74 -5.32; Al 0.00 0.00 -8.07; Ta -2.08 -1.34 -6.63; Ta 2.08 1.34 -6.63; Ta 2.08 -1.34 -3.97; Ta -2.08 1.34 -3.97; Al -2.07 1.36 -6.69; Al 2.07 -1.36 -6.69; Al -2.07 -1.37 -3.93; Al 2.07 1.37 -3.93"}}], "run_times": ["rev-vdW-DF2 single points on a crystal at several volumes in VASP, 3 runs (1 to 4 atoms): 364 to 444 s each on 16 vCPUs (AMD EPYC).", "RPBE single points on a crystal at several volumes in VASP, 3 runs (1 to 4 atoms): 19 to 73 s each on 16 vCPUs (AMD EPYC).", "BEEF-vdW single points on a crystal at several volumes in VASP, 3 runs (1 to 4 atoms): 228 to 571 s each on 16 vCPUs (AMD EPYC, Intel Xeon).", "r²SCAN+rVV10 single points on a crystal at several volumes in VASP, 3 runs (1 to 4 atoms): 94 to 232 s each on 16 vCPUs (AMD EPYC).", "a search with the learned potential PET-MAD, 5 runs (54 atoms): 36 to 66 s each on 16 vCPUs (AMD EPYC).", "rev-vdW-DF2 relaxation of a slab in VASP, with the learned potential PET-MAD choosing the steps, 6 runs (54 atoms): 318 to 522 s each on 16 vCPUs (AMD EPYC, Intel Xeon).", "rev-vdW-DF2 single point on a slab in VASP, with Bader's charges by critic2, 5 runs (54 atoms): 267 to 408 s each on 16 vCPUs (AMD EPYC).", "RPBE, BEEF-vdW and r²SCAN+rVV10 single points on a slab in VASP, 5 runs (54 atoms): 1,242 to 2,306 s each on 16 vCPUs (AMD EPYC, Intel Xeon).", "rev-vdW-DF2 test for spin in VASP, 5 runs (54 atoms): 651 to 1,187 s each on 16 vCPUs (AMD EPYC)."]}